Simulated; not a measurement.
{"material": "P4/mmm CoPt(001) on Pnma SrNbO₃(010)", "family": "joints between two conductors", "design": {"substrate": "SrNbO3", "film": "CoPt", "fit": 1}, "method": "One abrupt interface between two stoichiometric slabs in vacuum, at 0 K, with the film strained to the substrate. Indices are on the axes of each space group's standard setting. Each crystal was relaxed beforehand in r²SCAN+rVV10 in VASP. The learned potential PET-MAD ranked its faces and endings, and with D3 chose the arrangement, and but for magnetic metals and some other magnets set the film's thinning and inner displacements and each slab's far face, which DFT holds as they are. r²SCAN+rVV10 in our DFT code (PAW, 480 eV, dipole correction) relaxed up to 6 Å on each side of the interface, and the same atoms of each slab alone, for up to three pairs of endings. The values are those of the pair with the highest work of separation less the cost of its two cuts, which is the potential's less what the bare slabs gain in DFT.", "check_against_measurements": {"summary": "The works were compared with published values for 30 pairs. The 6 pairs of solid elements, whose values rest on estimated surface energies, were 0.27 J/m² off (root mean square), but the 24 of a metal on a carbide, nitride or boride, mostly measured as liquid drops and then raised by 28% (the median by which the solid metals' calculated surface energies exceed their liquids' measured surface tensions), were 1.3 J/m² too high on average, and their differences hardly beat predicting none (1.15 against 1.26 J/m²). The work functions of 41 faces, nearly all of elements, were 0.31 eV off, and 0.11 eV too low on average. Works between other compounds, and the distance, are unchecked. About a fifth of the library was added after this comparison: most of its magnets, ordered alloys and semimetals, every crystal of over 24 atoms, and those with Pr, Nd or a noble gas.", "properties": {"work of separation": {"bar": "missed, with an error in a change of 1.18 J/m², against a bar of 0.45 and 1.44 for predicting no change", "least_change_taken_as_resolved": "1.45 J/m²"}, "contact potential": {"bar": "missed, with an error in a change of 0.41 eV, against a bar of 0.30 and 0.82 for predicting no change", "least_change_taken_as_resolved": "0.45 eV"}}}, "warnings": ["SrNbO₃ is taken to have no magnetic order, and so has no spin here, whether or not r²SCAN would give it a moment.", "Nothing tests how far the two crystals would react in time, or whether this interface could be grown. Other faces, endings or oxygen contents can give very different values."], "substrate": {"formula": "SrNbO3", "space_group": "Pnma", "lattice_lengths_A": [5.676, 8.051, 5.684], "face": "(010)", "cells_in_the_ending": 1, "outer_planes_before_relaxing": "Nb₂O₄, Sr₂O₂ at 2.1 Å", "on_the_relaxed_bare_face": "each element's outermost atom lies at a depth of 0.0 Å for O, 0.1 Å for Nb and 1.9 Å for Sr", "bare_work_function_eV": 1.95}, "film": {"formula": "CoPt", "space_group": "P4/mmm", "lattice_lengths_A": [2.672, 2.672, 3.711], "face": "(001)", "cells_in_the_ending": 1, "outer_planes_before_relaxing": "Co, Pt at 1.9 Å", "on_the_relaxed_bare_face": "each element's outermost atom lies at a depth of 0.0 Å for Co and 1.9 Å for Pt", "note": "The lattice lengths are the unstrained crystal's, and the bare levels the strained film's.", "bare_work_function_eV": 4.74}, "fit": "5 cells of CoPt(001) on 1 of SrNbO₃(010), with [2-10] along [100], in 32.3 Å² and 70 atoms; the film is strained by −4.9% and −5.0% in the plane and +5.4% along its normal", "values": {"work_of_separation_J_per_m2": 2.7, "shortest_distance_across_A": 2.07, "contact_potential_eV": 2.79}, "standard_errors": {}, "definitions": {"work_of_separation_J_per_m2": "The energy to part the interface into two relaxed slabs, with the film still strained.", "shortest_distance_across_A": "The shortest distance between an atom of the substrate and one of the film.", "contact_potential_eV": "The film's work function less the substrate's, on the bare faces that join."}, "search": ["the learned potential PET-MAD, with D3's dispersion, relaxed 32 placings of 4 pairs of endings, and has a work of separation of 3.24 J/m² for this one", "SrNbO₃ ends, before relaxing and in one cell of its face, in Nb₂O₄, Sr₂O₂ at 2.1 Å", "CoPt ends, before relaxing and in one cell of its face, in Co, Pt at 1.9 Å", "the potential has no spin, and was given Ni in place of Co", "in the search, ferromagnetic CoPt kept its bulk's structure throughout"], "other_endings": ["in the same DFT with SrNbO₃ ending in Sr₂O₂, Nb₂O₄ at 2.0 Å and CoPt ending in Pt, Co at 1.9 Å, which ranks 0.62 J/m² behind: contact potential +2.81 eV and work of separation 2.04 J/m², with a bare work function of 2.39 eV for SrNbO₃, a bare work function of 5.20 eV for CoPt and Pt–Sr nearest across (its joined cell's furthest atom, of Sr, moved 0.35 Å)", "1 more pair of endings gave no result in DFT"], "bonding": "shortest distance across 2.07 Å (Co–O, the film's atom first); contacts within 1.17 times their covalent radii and 0.7 Å of both atoms' shortest: Co–O 6.2 per nm² at 2.07–2.12 Å, Co–Nb 12.4 per nm² at 2.21–2.79 Å", "structure": {"cell_A": [[5.676, 0.0, 0.0], [0.0, 5.684, 0.0], [0.0, 0.0, 40.32]], "symbols": "Sr Sr O O O O Nb Nb O O Sr Sr O O O O Nb Nb O O Sr Sr O O O O Nb Nb O O Pt Co Pt Co Pt Co Pt Co Pt Co Pt Co Pt Co Pt Co Pt Co Pt Co Pt Co Pt Co Pt Co Pt Co Pt Co Pt Co Pt Co Pt Co Pt Co Pt Co", "substrate_atoms": 30, "positions_from_the_learned_potential_A": [[5.52, 2.75, 7.39], [2.7, 0.09, 7.39], [2.92, 2.55, 7.23], [0.06, 0.28, 7.23], [4.1, 4.4, 9.07], [1.27, 4.12, 9.07], [5.66, 5.67, 9.22], [2.82, 2.85, 9.22], [1.55, 1.28, 9.41], [4.39, 1.56, 9.42], [0.08, 2.84, 11.29], [2.92, 0.01, 11.29], [2.81, 3.05, 11.24], [5.65, 5.47, 11.24], [4.32, 1.48, 13.01], [1.48, 1.36, 13.01], [2.85, 2.84, 13.26], [0.02, 0.0, 13.29], [1.38, 4.21, 13.37], [4.21, 4.31, 13.36], [0.02, 2.82, 15.36], [2.89, 0.03, 15.35], [2.84, 2.52, 15.18], [5.66, 0.29, 15.2], [4.28, 4.22, 16.74], [1.46, 4.33, 16.75], [5.66, 5.65, 17.44], [2.8, 2.93, 17.32], [1.26, 1.57, 17.39], [4.12, 1.3, 17.37], [3.74, 4.96, 33.09], [4.31, 0.98, 31.13], [3.74, 4.96, 29.17], [4.31, 0.98, 27.22], [3.74, 4.96, 25.26], [4.31, 0.98, 23.3], [3.74, 4.96, 21.35], [4.31, 0.98, 19.39], [4.88, 2.69, 33.09], [5.45, 4.39, 31.13], [4.88, 2.69, 29.17], [5.45, 4.39, 27.22], [4.88, 2.69, 25.26], [5.45, 4.39, 23.3], [4.88, 2.69, 21.35], [5.45, 4.39, 19.39], [1.47, 3.82, 33.09], [2.04, 5.53, 31.13], [1.47, 3.82, 29.17], [2.04, 5.53, 27.22], [1.47, 3.82, 25.26], [2.04, 5.53, 23.3], [1.47, 3.82, 21.35], [2.04, 5.53, 19.39], [2.61, 1.55, 33.09], [3.18, 3.25, 31.13], [2.61, 1.55, 29.17], [3.18, 3.25, 27.22], [2.61, 1.55, 25.26], [3.18, 3.25, 23.3], [2.61, 1.55, 21.35], [3.18, 3.25, 19.39], [0.34, 0.41, 33.09], [0.91, 2.12, 31.13], [0.34, 0.41, 29.17], [0.91, 2.12, 27.22], [0.34, 0.41, 25.26], [0.91, 2.12, 23.3], [0.34, 0.41, 21.35], [0.91, 2.12, 19.39]], "relaxed_positions_A": [[5.52, 2.75, 7.39], [2.7, 0.09, 7.39], [2.92, 2.55, 7.23], [0.06, 0.28, 7.23], [4.1, 4.4, 9.07], [1.27, 4.12, 9.07], [5.66, 5.67, 9.22], [2.82, 2.85, 9.22], [1.55, 1.28, 9.41], [4.39, 1.56, 9.42], [0.08, 2.84, 11.29], [2.92, 0.01, 11.29], [2.81, 3.05, 11.24], [5.65, 5.47, 11.24], [4.34, 1.48, 12.99], [1.49, 1.36, 12.99], [2.87, 2.84, 13.27], [0.03, 0.0, 13.28], [1.37, 4.2, 13.36], [4.21, 4.33, 13.35], [0.06, 2.8, 15.42], [2.89, 0.05, 15.39], [2.85, 2.53, 15.14], [5.69, 0.28, 15.17], [4.3, 4.23, 16.75], [1.49, 4.32, 16.79], [5.71, 5.63, 17.43], [2.89, 2.97, 17.45], [1.33, 1.56, 17.34], [4.17, 1.33, 17.3], [3.72, 4.96, 33.12], [4.29, 0.98, 31.16], [3.72, 4.96, 29.21], [4.29, 0.98, 27.25], [3.72, 4.96, 25.29], [4.29, 0.99, 23.34], [3.71, 4.97, 21.47], [4.23, 1.02, 19.35], [4.86, 2.69, 33.12], [5.42, 4.39, 31.16], [4.86, 2.69, 29.21], [5.42, 4.39, 27.25], [4.86, 2.69, 25.29], [5.42, 4.39, 23.35], [4.86, 2.67, 21.4], [5.36, 4.41, 19.55], [1.45, 3.82, 33.12], [2.02, 5.53, 31.16], [1.45, 3.82, 29.21], [2.02, 5.53, 27.25], [1.45, 3.82, 25.29], [2.0, 5.53, 23.35], [1.43, 3.81, 21.43], [1.95, 5.41, 19.44], [2.59, 1.55, 33.12], [3.15, 3.25, 31.16], [2.59, 1.55, 29.21], [3.15, 3.25, 27.25], [2.59, 1.55, 25.29], [3.15, 3.25, 23.36], [2.58, 1.54, 21.36], [3.16, 3.31, 19.61], [0.32, 0.41, 33.12], [0.88, 2.12, 31.16], [0.32, 0.41, 29.21], [0.88, 2.12, 27.25], [0.32, 0.41, 25.29], [0.89, 2.1, 23.35], [0.31, 0.41, 21.36], [0.93, 2.1, 19.34]], "largest_force_eV_per_A": 0.059}, "run_times": ["structure search with the learned potential PET-MAD and D3 (70 atoms): 191 s on 16 vCPUs (AMD EPYC).", "r²SCAN+rVV10 relaxation of a slab in our DFT code, 4 runs (30 to 70 atoms): 64 to 8,283 s each on 16 vCPUs (AMD EPYC).", "r²SCAN+rVV10 single point of a slab in our DFT code, 3 runs (30 to 70 atoms): 79 to 7,318 s each on 16 vCPUs (AMD EPYC).", "r²SCAN+rVV10 relaxation of a slab in our DFT code, 3 runs (40 to 70 atoms): 521 to 1,987 s each on 16 vCPUs (AMD EPYC, Intel Xeon).", "r²SCAN+rVV10 single point of a slab in our DFT code, 3 runs (40 to 70 atoms): 288 to 965 s each on 16 vCPUs (AMD EPYC).", "a step, with no result: 16,886 s on 16 vCPUs (AMD EPYC)."]}